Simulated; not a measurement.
{"formula": "Mg8B5N10I", "space_group": "Imma", "property": "point defect", "of": {"defect": "Li on Mg's site", "site": ["Mg", "8i", 0.2039, 0.25, 0.0252]}, "method": {"name": "HSE06 supercell at one k-point, with the atoms held where r²SCAN left them after a search in PBEsol, and corrected for its size", "program": "VASP 6.6.1, with our DFT code for the band gap and the permittivities, and pydefect 0.10.1 for the correction", "known_error": "Only two deep acceptors' levels were checked, which were 0.06 and 0.13 eV deeper than measured; it binds localised holes less deeply than our study in r²SCAN, by up to 2 eV in the widest gaps."}, "notes": ["Only the nearest neighbours are listed, so longer bonds may be left out.", "The remaining notes are on the crystal's structure and ground state.", "The gap in r²SCAN is typically 20 to 30% too narrow, by our tests."], "caution": "Some of these results are doubtful; see the notes after them.", "structure": {"cell": {"a": 9.347, "b": 13.526, "c": 11.18}, "sites": [["Mg", "8f", 0.2487, 0, 0], ["Mg", "8g", 0.25, 0.0657, 0.25], ["Mg", "8g", 0.25, 0.6452, 0.25], ["Mg", "8i", 0.2039, 0.25, 0.0252], ["B", "4e", 0, 0.25, 0.8463], ["B", "8h", 0, 0.0443, 0.6481], ["B", "8h", 0, 0.1138, 0.0994], ["N", "8i", 0.1425, 0.25, 0.8492], ["N", "16j", 0.1424, 0.0432, 0.65], ["N", "16j", 0.1431, 0.1152, 0.0972], ["I", "4e", 0, 0.25, 0.4031]], "relaxed_in": "r²SCAN", "starting_structure": "a measured one from the Crystallography Open Database"}, "values": {"host_band_gap_eV": 3.93, "stable_charges": [0, -1], "further_charges_may_be_stable": true, "transition_levels": [{"charges": "0/-1", "above_valence_band_eV": null, "below_conduction_band_eV": null}]}, "ground_state": {"method": "r²SCAN", "program": "our DFT code", "energy_above_hull_meV_per_atom": 13, "magnetic_order": "none"}, "notes_on_the_results": {"notes": ["Charges from +1 to −1 were calculated, in a supercell of 96 atoms whose images lie 9.9 Å apart. There, at one mean-value k-point, away from Γ, VASP relaxed ten defect structures with PBEsol, and then, with r²SCAN, the best at each charge that the defect held. A relaxation stops, often at its first step in the second functional, once it is predicted to gain under 4 meV more in the first or 8 meV in the second, and that gain is counted. One that runs out of steps may have up to 50 meV left. The size correction (after Kumagai and Oba) uses a static permittivity of 5.2 to 7.2 by axis. Of three sites it is on the one that is lowest at a charge of −1, by 0.47 and 0.53 eV in PBEsol. Its other charges were started only there, and on another site its levels may differ. Of the four sites that Mg has, only three were calculated.", "VASP then ran HSE06 on two of the defect's structures and on the perfect cell, with the atoms held. Those are the states that were stable in r²SCAN or might become so, and the hybrid hasn't tested any other charge. The valence-band top is the perfect cell's highest level, moved by r²SCAN's step from its k-point to the true top, and the gap of 3.9 eV is HSE06's by our DFT code. These values leave out spin–orbit coupling, which hardly changes the ground state's gap.", "As the Fermi level rises through the gap, the defect's charge goes from 0 to −1. (0/−1) isn't settled: at a charge of 0, the study in r²SCAN, with self-interaction taken out, traps its hole, and the hybrid binds it less than that study does, and by under 0.6 eV if at all, on a structure from that study. It isn't known whether the defect can turn positive.", "Counting from the valence-band top, the study from r²SCAN's energies, in the same gap, has (0/−1) at 1.14 eV. That study's energy at a charge of 0 isn't plain r²SCAN's, whose self-interaction tends to spread a carrier. The trapped hole's energy is taken from its orbital, as calculated in the same structure without that carrier.", "At a charge of −1, it has 3 N at 2.06 to 2.12 Å, where Mg had 3 N at 2.06 Å and 1 I at 2.88 Å (of which 1 I is now 3.08 Å away).", "With self-interaction taken out, the study in r²SCAN traps a hole 1.14 eV from the valence-band top, at a charge of 0. Methods can differ by half an eV or more on such a carrier, even on one structure.", "These further numbers aren't settled. A state at a charge of 0 isn't counted, since a carrier is bound less than in r²SCAN with its self-interaction taken out. If it is counted, then by HSE06's own states, at 0 and −1, (0/−1) lies 0.54 eV above the valence-band top.", "No starting structure put a second hole into the first one's distortion, so a state with two may lie lower than any here, which would deepen its level or add one.", "HSE06 often makes so wide a gap too narrow, by a few tenths of an eV or, in the widest, by over 2 eV, so levels may lie further from one edge or both than is given, and one just inside the true gap may be missed."]}, "run_times": {"this_property": ["Our DFT code, HSE06 single point (48 atoms, 2×2×2 k-mesh): 2.1 min on 16 vCPUs (Intel Xeon).", "Our DFT code, r²SCAN single point with band energies (48 atoms, 3×3×3 k-mesh, bands at 4 k-points): 8 s on 16 vCPUs (AMD EPYC).", "Our DFT code, r²SCAN DFPT Γ-point phonons, permittivity and Born charges with their ground state (48 atoms, 16 k-points, further k-points of its own for the field's response): 1.8 min on 16 vCPUs (AMD EPYC).", "pydefect, finite-size charge corrections, 19 runs: 2 to 8 s each on 4 vCPUs, summing to 68 s.", "Its runs, timed or not, include those on the perfect crystal, and the semilocal search for the defect's structures."]}}